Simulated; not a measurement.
{"formula": "TaCoGe", "space_group": "Pnma", "property": "optical response and colour of a metal", "method": {"name": "r²SCAN", "program": "dft", "known_error": "In our tests on 21 metals, its reflectance near 633 nm missed the measured one by 4 percentage points in the median, but by 19 to 28 in copper, TiN and AuAl₂, and in an earlier test by 38 in VN."}, "notes": ["The spectrum is that of independent particles, without local fields or spin–orbit coupling. The free electrons' damping isn't calculated, but taken as 0.1 eV. The transitions between bands are smeared by 0.1 eV, and their lifetimes, which would smooth peaks and dips, are left out.", "A reflectance is a flat surface's at normal incidence, and the colour is that of its mirror reflection in daylight. They and ε are means over polarisations. The film is free-standing and has that mean ε, and the sunlight is AM1.5G. The sphere is far smaller than the wavelength, and a value for a range is a mean over photon energy.", "The remaining notes are on the crystal's structure and ground state.", "A real form can lie above another if it is made at high pressure or temperature. DFT can also misrank two forms, as r²SCAN puts rutile above anatase, and hcp Co above bcc.", "r²SCAN puts the magnetic metals Cr, Fe and Co too low in energy beside many of their compounds, so one that has been made can seem unstable, most of all where that element is among its competing phases."], "caution": "Some of these results are doubtful; see the notes after them.", "structure": {"cell": {"a": 6.278, "b": 3.718, "c": 7.081}, "sites": [["Ta", "4c", 0.0205, 0.25, 0.1832], ["Co", "4c", 0.1394, 0.25, 0.5634], ["Ge", "4c", 0.2695, 0.25, 0.8819]], "relaxed_in": "r²SCAN", "starting_structure": "a calculated one from the Materials Project"}, "values": {"unscreened_plasma_energy_of_free_electrons_eV": null, "polarisation_of_plasmon_and_onset": "none, as they are those of the mean ε", "lowest_plasmon_eV": null, "interband_onset_eV": null, "reflectance_percent": {"450 nm": 51, "550 nm": 51, "633 nm": 53, "650 nm": 53}, "permittivity_at_633_nm": {"ε1": 6.6, "ε2": 24}, "interband_ε2": {"0.5 eV": 37, "0.75 eV": 39, "1 eV": 39, "1.25 eV": 44, "1.5 eV": 29, "2 eV": 24, "3 eV": 16, "5 eV": 11}, "colour_CIELAB": {"L*": 77, "a*": 0, "b*": 1, "C*": 1}, "sunlight_absorbed_by_an_opaque_piece_percent": 45, "daylight_through_a_10_nm_film_percent": 20, "width_of_hyperbolic_range_eV": 0.0, "absorption_of_a_small_sphere_in_water_um2_per_um3": {"400 to 700 nm": 12, "700 to 1350 nm": 3.9}, "mean_interband_ε2_from_800_to_2500_nm": 38}, "ground_state": {"method": "r²SCAN", "program": "dft", "energy_above_hull_meV_per_atom": 111, "magnetic_order": "none"}, "notes_on_the_results": {"notes": ["In this method it is a semimetal, whose few free carriers depend on how the Fermi level is smeared. Their plasma energy comes out about 1.3 eV (1.1 along a, 1.6 along b and 1.2 along c), which is too rough to count as a value, and the plasmon gets none either.", "Up to 8 eV, the mean ε₂ of the transitions between bands has a local peak of 46 at 1.2 eV. It is already over 1 at 0.3 eV, the lowest energy that is looked at, so no onset is given.", "At 633 nm, by axis, ε is 6.3 + 17i along a, 1.8 + 22i along b and 12 + 34i along c. Depending on the polarisation, it reflects 47% along a, 54% along b and 58% along c, a contrast of 12 points by the unrounded values.", "The absorption of a small sphere of it in water has no strong, clear peak between 0.5 and 5 eV, but rises to 38 μm² per μm³ by 5 eV. The sphere's plasmon needs ε₁ near −3.5 and a small ε₂.", "From 5.51 eV to 8 eV, the highest that is looked at, ε₁ is negative for one polarisation and positive for another, and that is the widest of several such stretches. But to count as hyperbolic it has to be larger in size than ε₂ in both, and no such range is 0.05 eV wide. Within that stretch it comes nearest at 7.30 eV, where ε is 0.94 + 8.2i along a, −1.3 + 7.4i along b and 1.5 + 8.9i along c.", "The remaining notes are on the crystal's structure and ground state.", "The crystal lies 111 meV per atom above another structure of this formula, one from Alexandria in space group F-43m."]}, "run_times": {"this_property": ["r²SCAN single point with independent-particle optics (12 atoms, 360 k-points, 92 empty bands): 56 min on 4 vCPUs (AMD EPYC)."]}}